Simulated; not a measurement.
{"formula": "Tb3ONSe2", "space_group": "C2/m", "property": "point defect", "of": {"defect": "F on Se's site", "site": ["Se", "4i", 0.2141, 0, 0.1497]}, "method": {"name": "HSE06 supercell at one k-point, with the atoms held where r²SCAN left them after a search in PBEsol, and corrected for its size", "program": "VASP 6.6.1, with our DFT code for the band gap and the permittivities, and pydefect 0.10.1 for the correction"}, "notes": ["Charges from +1 to −1 were calculated, in a supercell of 56 atoms whose images lie 9.7 Å apart. There, at one mean-value k-point, away from Γ, VASP relaxed eleven defect structures with PBEsol, and then, with r²SCAN, the best at each charge that the defect held. A relaxation stops, often at its first step in the second functional, once it is predicted to gain under 4 meV more in the first or 8 meV in the second, and that gain is counted. One that runs out of steps may have up to 50 meV left. The size correction (after Kumagai and Oba) uses a static permittivity of 13.0 to 16.6 by axis. Of two sites it is on the one that is lowest at a charge of +1, by 0.17 eV in PBEsol. Its other charges were started only there, and on another site its levels may differ.", "Only the nearest neighbours are listed, so longer bonds may be left out.", "The remaining notes are on the crystal's structure and ground state.", "Tb is calculated as trivalent, with its 4f electrons held in the core, so their moment and levels are left out. Its PAW file is pslibrary's, regenerated with an added f projector that was set by agreement with VASP.", "Tb's filled 4f level can really lie above the anions' bands, and narrow the gap greatly.", "The gap in r²SCAN is usually too narrow, unless a real 4f level lies inside it."], "caution": "Some of these results are doubtful; see the notes after them.", "structure": {"cell": {"a": 15.548, "b": 3.914, "c": 9.753, "beta": 98.17}, "sites": [["Tb", "4i", 0.0476, 0, 0.2586], ["Tb", "4i", 0.1943, 0, 0.675], ["Tb", "4i", 0.3926, 0, 0.0555], ["O", "4i", 0.4627, 0, 0.8623], ["N", "4i", 0.0952, 0, 0.811], ["Se", "4i", 0.2141, 0, 0.1497], ["Se", "4i", 0.3702, 0, 0.5289]], "relaxed_in": "r²SCAN", "starting_structure": "a calculated one from the Materials Project"}, "values": {"host_band_gap_eV": 2.94, "stable_charges": [1, 0], "further_charges_may_be_stable": true, "transition_levels": [{"charges": "+1/0", "above_valence_band_eV": null, "below_conduction_band_eV": null}]}, "ground_state": {"method": "r²SCAN", "program": "our DFT code", "energy_above_hull_meV_per_atom": 2, "magnetic_order_without_4f_moments": "none"}, "notes_on_the_results": {"notes": ["VASP then ran HSE06 on two of the defect's structures and on the perfect cell, with the atoms held. Those are the states that were stable in r²SCAN or might become so, and the hybrid hasn't tested any other charge. The valence-band top is the perfect cell's highest level, moved by r²SCAN's step from its k-point to the true top, and the gap of 2.9 eV is HSE06's by our DFT code. The 4f electrons of Tb are held in the core, so any band edge, level or trapping that they would bring is left out.", "As the Fermi level rises through the gap, the defect's charge goes from +1 to 0. (+1/0) isn't settled: at a charge of 0, the search for a trapped electron found only one that has at most a quarter of its orbital on any one atom, and whose depth this method can't give. It isn't known whether the defect can turn negative.", "Counting from the valence-band top, the study from r²SCAN's energies, in the same gap, has (+1/0) not settled.", "At a charge of +1, it has 3 Tb at 2.30 to 2.70 Å, where Se had 6 Tb at 2.84 to 3.10 Å and 2 O at 3.36 Å (of which 3 Tb are now 3.51 to 3.86 Å away and 2 O are now 3.85 Å away), and lies 0.8 Å off the site.", "In HSE06 some of the charge is in a band at a charge of 0, so that state is left out.", "At a charge of −1 the extra electrons spread widely from each of the search's usual starting structures that settled in PBEsol, whose conduction band lies too low. So four distorted starting structures were relaxed again at a k-point where that band lies 0.32 eV higher. None gave a settled structure with those electrons localised in the gap. A DX centre isn't ruled out.", "These further numbers aren't settled. A state at a charge of 0 isn't counted, since some of the charge is in a band. If it is counted, then by HSE06's own states, at +1 and 0, (+1/0) lies 0.03 eV below the conduction-band bottom. The energy of an electron in a wide orbital depends on the cell. At its one k-point, the perfect crystal's lowest empty level lies 0.17 eV above the conduction-band bottom, and the electron gains up to 0.11 eV by exchange with itself.", "HSE06 often makes so wide a gap too narrow, by a few tenths of an eV or, in the widest, by over 2 eV, so levels may lie further from one edge or both than is given, and one just inside the true gap may be missed."], "on_the_method": {"known_error": "Twenty donors' levels were 0.13 eV from measured ones on average, but the eight deeper than 0.1 eV were 0.3 off and the worst 1.2."}}, "run_times": {"this_property": ["Our DFT code, r²SCAN single point (14 atoms, 36 k-points): 11 s on 4 vCPUs (AMD EPYC).", "Our DFT code, HSE06 single point with band energies (14 atoms, 36 k-points, bands at 2 k-points): 2.6 min on 16 vCPUs (AMD EPYC).", "Our DFT code, r²SCAN single point with band energies (14 atoms, 81 k-points, bands at 4 k-points): 24 s on 4 vCPUs (AMD EPYC).", "Our DFT code, r²SCAN DFPT Γ-point phonons, permittivity and Born charges with their ground state (14 atoms, 60 k-points, 768-point k-mesh for the field's response in a reduced basis): 24 min on 16 vCPUs (AMD EPYC).", "pydefect, finite-size charge corrections, 14 runs: 2 to 3 s each on 4 vCPUs, summing to 32 s.", "Its runs, timed or not, include those on the perfect crystal, and the semilocal search for the defect's structures."]}}